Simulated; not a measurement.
{"formula": "YMoO3", "space_group": "Pnma", "property": "magnetic ground state among collinear orders", "method": {"name": "r²SCAN+U (U = 2.7 eV on Mo)", "program": "dft", "known_error": "On oxides and halides with a U in our tests, it told rightly whether a magnet has a net moment or is an antiferromagnet in 158 of 184, missed measured ordered moments by 0.3 μB on average, and gave an order to 10 of 11 that really have none. Its competing phases and elements may have used one too. Put on one zero, their energies agreed within 0.13 meV per atom in nine of ten, but about one magnetic run in fifty ended in another state."}, "notes": ["The moments are spins alone, and a site's is that within a sphere whose radius is about 0.4 of its atom's shortest bond. That holds only a third to three quarters of a 4d or 5d ion's spin.", "The gap in r²SCAN+U may be too narrow, but a U on Mo or W can also open a gap in a crystal that is really a metal."], "caution": "Some of these results are doubtful; see the notes after them.", "structure": {"cell": {"a": 5.802, "b": 7.851, "c": 5.432}, "sites": [["Y", "4c", 0.0679, 0.25, 0.4791], ["Mo", "4a", 0, 0, 0], ["O", "4c", 0.4348, 0.25, 0.6371], ["O", "8d", 0.1915, 0.5669, 0.6839]], "relaxed_in": "r²SCAN+U (U = 2.7 eV on Mo)", "starting_structure": "a calculated one from the Alexandria database"}, "values": {"magnetic_order": "antiferromagnetic", "kind_of_order_is_decided_in_this_method": true, "net_moment_μB_per_formula_unit": 0.0, "site_moments_μB": {"Mo": [1.67, -1.67]}, "list_of_orders": [{"order": "the ground state's order (spins opposed in all of the Mo–Mo pairs at 3.95 Å, all at 3.97 Å and none at 5.44 Å)", "energy_meV_per_magnetic_atom": -54}, {"order": "spins opposed in half of the Mo–Mo pairs at 3.95 Å, all at 3.97 Å and none at 5.44 Å", "energy_meV_per_magnetic_atom": -51}, {"order": "spins opposed in none of the Mo–Mo pairs at 3.95 Å, all at 3.97 Å and none at 5.44 Å", "energy_meV_per_magnetic_atom": -47}, {"order": "spins opposed in all of the Mo–Mo pairs at 3.95 Å, half at 3.97 Å and none at 5.44 Å", "energy_meV_per_magnetic_atom": -32}, {"order": "parallel spins", "energy_meV_per_magnetic_atom": 0}]}, "ground_state": {"method": "r²SCAN+U", "program": "dft", "energy_above_hull_meV_per_atom": 0}, "notes_on_the_results": {"notes": ["By their coarse meshes of k-points, the list's energies can be several meV off.", "Learned potentials relaxed some other structures of this formula and put them higher, and DFT didn't calculate them, so one may still be lower.", "Spins are opposed in all of the Mo–Mo pairs at 3.93 Å and in all at 3.97 Å. The spins form alternating (110) layers, 2.3 Å apart. The pairs that O bridges at over 140° are Mo–O–Mo at 3.97 Å (140°), all opposed.", "This is the lowest state found from 18 collinear starts. The list's distances and energies, per Mo, are from rougher runs with fewer k-points, on the structure relaxed from parallel spins. With the two compared states relaxed and with the full k-points, this state lies 59 meV per Mo below parallel spins. The list leaves out further states, from −31 up."]}}